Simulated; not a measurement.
{"series": "Selective deposition: a molecule's loss from a layer of tBuCOOH [pivalic acid] on each surface, by H₂ [hydrogen]", "what_changes": "the surface", "about": "These values are gathered from the members' own records, and the series may have further members that aren't given here. A pair of members is compared in the methods that have both. The methods disagree on it if two put it in opposite orders, each by more than any stated margin, and it's otherwise too close to tell if one is within that margin. Signs are counted likewise. A percentage is null where the mean size is within the margin. Agreement between methods doesn't show that they're right.", "quantities": [{"quantity": "the energy of the fastest reaction's top, from the reactants, in eV", "methods_and_checks": ["Each member is the first loss from one small, full layer, of a molecule from its better-held half (or of the nearest pairs, for a disulfide). A molecule's going back as it came is left out of the losses by heat. Which sorts were searched depends on what lies near those molecules, such as a proton of the face's, so a difference between members may be their packings' doing. A lower path, or another reaction altogether, may exist. Plane-wave PAW DFT on slabs in the DFT code. Learned potentials proposed the structures, r²SCAN+rVV10 converged them, and any other method is a single point on those. Energies have no zero-point terms. The fastest of the searched reactions is taken for each member, by transition-state theory at 250 °C and 10 Pa, so its sort can change along the series. No rate can exceed the gas's collisions with a site. A star marks what is bound to the surface, and an amorphous face is one small patch, whose sites may not be typical. A product can fall back until its by-product leaves, or until a further step uses it up, which is assumed to take a second. An H atom that splits off an arriving molecule on a metal is assumed not to return. This method's transition states missed our check against measurements: r²SCAN+rVV10 put 18 of 19, mostly of small molecules on silicon and metals, lower against the gas than experiments do, and was off by 0.38 eV on average (76% of their mean size, or 3.7 decades in a rate at 250 °C), and rev-vdW-DF2 by 0.30 eV (59%). A second check judged r²SCAN+rVV10's mean errors by pass marks that we fixed beforehand. Its measurements are mostly of small molecules, and its desorptions mostly of weakly bound ones, near 200 K. The 55 free-energy barriers to desorption from metals were 22% off, mostly too high, which passes, but is no better than guessing one value for all (rev-vdW-DF2 was 30% off, mostly too low, and misses). Without Au and Ag r²SCAN+rVV10's error is 32%, which would miss. The 31 on bare oxides and graphite were 18% off, which passes (rev-vdW-DF2 was 29% off, and misses). The 20 prefactors of desorption were 1.5 decades off, mostly too high, which only just passes, but is no better than guessing one value for all. The 16 free-energy barriers to a first reaction on metals were 26% off, mostly too low, which misses (rev-vdW-DF2 was 26% off, mostly too low, and misses). The 14 free-energy barriers to a layer's decomposition on metals were 51% off, mostly too high, which misses, and is no better than guessing one value for all (rev-vdW-DF2 was 50% off, and misses). The worst was four times too high, in a perfect layer that left its fragments no free site, and 3 more layers gave no value. The 10 chances that a precursor reacts at a collision were 4.2 decades off, too high in 8, which misses, and is no better than guessing one value for all (rev-vdW-DF2 was 4.0 decades off, too high in 8, and misses). About half of those references are our estimates from the dose that saturates a face, whereas the calculation is for its best site. The 12 chances that H₂ or CH₄ reacts at a collision with a metal were 1.6 decades off, too high in 12, which passes (rev-vdW-DF2 was 1.0 decades off, too high in 10, and passes). The 43 full layers' densities were 27% off, which misses. On metals the outcome was right for 42 of 43 molecules that react on heating, and 18 of 27 that leave whole, which misses. Another 5 of its slowest cases hadn't ended. No rate was checked for a precursor of Mo, Ru or Hf, on a native oxide, or for any precursor on a layer. These are calculated steps on ideal slabs, and no forecast of whether or where a film grows, even where the methods agree. A rule that we built on such steps called 22 of 50 published cases of selective deposition rightly (44%), where always saying “no selectivity” gets 25."], "members": [{"member": "amorphous Al₂O₃ with 7.2 OH per nm²", "note": "C₅H₉O₂* + H₂ → tBuCOOH + H*. A stretch of its way has no located saddle, and a higher one may lie there. The layer is crowded, in that its weakest molecule gains 0.8 eV less than a lone one in r²SCAN+rVV10. Any one molecule's loss can relieve that, so a fast loss may only thin the layer.", "rev-vdW-DF2": 1.29, "optB88-vdW": 1.31, "HSE06-D3(BJ)": 1.16}, {"member": "amorphous SiO₂ with 4.1 OH per nm²", "note": "C₅H₉O₂* + H₂ → tBuCOOH + H*. The layer is crowded, in that its weakest molecule gains 0.4 eV less than a lone one in r²SCAN+rVV10. Any one molecule's loss can relieve that, so a fast loss may only thin the layer.", "r²SCAN+rVV10": 1.57, "rev-vdW-DF2": 1.46, "optB88-vdW": 1.54, "HSE06-D3(BJ)": 1.56, "ωB97M-V": 1.73}, {"member": "amorphous Si₃N₄ with 4.3 NH₂ and 4.3 NH per nm²", "note": "C₅H₉O₂* + H₂ → tBuCOOH + H*. The layer is crowded, in that its weakest molecule gains 0.5 eV less than a lone one in r²SCAN+rVV10. Any one molecule's loss can relieve that, so a fast loss may only thin the layer.", "r²SCAN+rVV10": 1.81, "rev-vdW-DF2": 1.78, "optB88-vdW": 1.84, "HSE06-D3(BJ)": 1.83, "ωB97M-V": 1.99}, {"member": "bare Cu(111)", "note": "C₅H₉O₂* + H₂ → tBuCOOH + H*. Its cell is the wider one. ", "r²SCAN+rVV10": 0.49, "rev-vdW-DF2": 0.56, "optB88-vdW": 0.64}, {"member": "bare Ru(0001)", "note": "C₅H₉O₂* + H₂ → tBuCOOH + H*. In r²SCAN+rVV10 its products lie 0.80 eV above that top, which can matter more to its rate. Its cell is the wider one. The bound molecule has a bond far longer than in the gas (H–H, by 20%), so it's only loosely called whole. The layer is crowded, in that its weakest molecule gains 0.6 eV less than a lone one in r²SCAN+rVV10. Any one molecule's loss can relieve that, so a fast loss may only thin the layer. ", "r²SCAN+rVV10": 0.11, "rev-vdW-DF2": 0.19, "optB88-vdW": 0.27}, {"member": "bare TiN(100)", "note": "C₅H₉O₂* + H₂ → tBuCOOH + H*. A stretch of its way has no located saddle, and a higher one may lie there. In r²SCAN+rVV10 its products lie 0.55 eV above that top, which can matter more to its rate. Its cell is the wider one. The layer is crowded, in that its weakest molecule gains 1.5 eV less than a lone one in r²SCAN+rVV10. Any one molecule's loss can relieve that, so a fast loss may only thin the layer.", "r²SCAN+rVV10": 1.68, "rev-vdW-DF2": 1.7, "optB88-vdW": 1.74}, {"member": "methylated amorphous SiO₂ (a model of SiOCH), with 2.8 Si–CH₃ and 1.4 OH per nm²", "note": "C₅H₉O₂* + H₂ → tBuCOOH + H*.", "r²SCAN+rVV10": 1.66, "rev-vdW-DF2": 1.61, "optB88-vdW": 1.69, "HSE06-D3(BJ)": 1.65, "ωB97M-V": 1.85}]}, {"quantity": "the fastest reaction's barrier from the bound molecule, in eV", "methods_and_checks": ["Each member is the first loss from one small, full layer, of a molecule from its better-held half (or of the nearest pairs, for a disulfide). A molecule's going back as it came is left out of the losses by heat. Which sorts were searched depends on what lies near those molecules, such as a proton of the face's, so a difference between members may be their packings' doing. A lower path, or another reaction altogether, may exist. Plane-wave PAW DFT on slabs in the DFT code. Learned potentials proposed the structures, r²SCAN+rVV10 converged them, and any other method is a single point on those. Energies have no zero-point terms. The fastest of the searched reactions is taken for each member, by transition-state theory at 250 °C and 10 Pa, so its sort can change along the series. No rate can exceed the gas's collisions with a site. A star marks what is bound to the surface, and an amorphous face is one small patch, whose sites may not be typical. A product can fall back until its by-product leaves, or until a further step uses it up, which is assumed to take a second. An H atom that splits off an arriving molecule on a metal is assumed not to return. This method's transition states missed our check against measurements: r²SCAN+rVV10 put 18 of 19, mostly of small molecules on silicon and metals, lower against the gas than experiments do, and was off by 0.38 eV on average (76% of their mean size, or 3.7 decades in a rate at 250 °C), and rev-vdW-DF2 by 0.30 eV (59%). A second check judged r²SCAN+rVV10's mean errors by pass marks that we fixed beforehand. Its measurements are mostly of small molecules, and its desorptions mostly of weakly bound ones, near 200 K. The 55 free-energy barriers to desorption from metals were 22% off, mostly too high, which passes, but is no better than guessing one value for all (rev-vdW-DF2 was 30% off, mostly too low, and misses). Without Au and Ag r²SCAN+rVV10's error is 32%, which would miss. The 31 on bare oxides and graphite were 18% off, which passes (rev-vdW-DF2 was 29% off, and misses). The 20 prefactors of desorption were 1.5 decades off, mostly too high, which only just passes, but is no better than guessing one value for all. The 16 free-energy barriers to a first reaction on metals were 26% off, mostly too low, which misses (rev-vdW-DF2 was 26% off, mostly too low, and misses). The 14 free-energy barriers to a layer's decomposition on metals were 51% off, mostly too high, which misses, and is no better than guessing one value for all (rev-vdW-DF2 was 50% off, and misses). The worst was four times too high, in a perfect layer that left its fragments no free site, and 3 more layers gave no value. The 10 chances that a precursor reacts at a collision were 4.2 decades off, too high in 8, which misses, and is no better than guessing one value for all (rev-vdW-DF2 was 4.0 decades off, too high in 8, and misses). About half of those references are our estimates from the dose that saturates a face, whereas the calculation is for its best site. The 12 chances that H₂ or CH₄ reacts at a collision with a metal were 1.6 decades off, too high in 12, which passes (rev-vdW-DF2 was 1.0 decades off, too high in 10, and passes). The 43 full layers' densities were 27% off, which misses. On metals the outcome was right for 42 of 43 molecules that react on heating, and 18 of 27 that leave whole, which misses. Another 5 of its slowest cases hadn't ended. No rate was checked for a precursor of Mo, Ru or Hf, on a native oxide, or for any precursor on a layer. These are calculated steps on ideal slabs, and no forecast of whether or where a film grows, even where the methods agree. A rule that we built on such steps called 22 of 50 published cases of selective deposition rightly (44%), where always saying “no selectivity” gets 25."], "members": [{"member": "amorphous Al₂O₃ with 7.2 OH per nm²", "note": "C₅H₉O₂* + H₂ → tBuCOOH + H*. A stretch of its way has no located saddle, and a higher one may lie there. The layer is crowded, in that its weakest molecule gains 0.8 eV less than a lone one in r²SCAN+rVV10. Any one molecule's loss can relieve that, so a fast loss may only thin the layer.", "rev-vdW-DF2": 1.34, "optB88-vdW": 1.38, "HSE06-D3(BJ)": 1.21, "ωB97M-V": 1.23}, {"member": "amorphous SiO₂ with 4.1 OH per nm²", "note": "C₅H₉O₂* + H₂ → tBuCOOH + H*. The layer is crowded, in that its weakest molecule gains 0.4 eV less than a lone one in r²SCAN+rVV10. Any one molecule's loss can relieve that, so a fast loss may only thin the layer.", "r²SCAN+rVV10": 1.68, "rev-vdW-DF2": 1.59, "optB88-vdW": 1.72, "HSE06-D3(BJ)": 1.69, "ωB97M-V": 1.86}, {"member": "bare Cu(111)", "note": "C₅H₉O₂* + H₂ → tBuCOOH + H*. Its cell is the wider one. ", "r²SCAN+rVV10": 0.72, "rev-vdW-DF2": 0.69, "optB88-vdW": 0.76}, {"member": "bare Ru(0001)", "note": "C₅H₉O₂* + H₂ → tBuCOOH + H*. In r²SCAN+rVV10 its products lie 0.80 eV above that top, which can matter more to its rate. Its cell is the wider one. The bound molecule has a bond far longer than in the gas (H–H, by 20%), so it's only loosely called whole. The layer is crowded, in that its weakest molecule gains 0.6 eV less than a lone one in r²SCAN+rVV10. Any one molecule's loss can relieve that, so a fast loss may only thin the layer. ", "r²SCAN+rVV10": 0.75, "rev-vdW-DF2": 0.66, "optB88-vdW": 0.68}, {"member": "bare TiN(100)", "note": "C₅H₉O₂* + H₂ → tBuCOOH + H*. A stretch of its way has no located saddle, and a higher one may lie there. In r²SCAN+rVV10 its products lie 0.55 eV above that top, which can matter more to its rate. Its cell is the wider one. The layer is crowded, in that its weakest molecule gains 1.5 eV less than a lone one in r²SCAN+rVV10. Any one molecule's loss can relieve that, so a fast loss may only thin the layer.", "r²SCAN+rVV10": 1.9, "rev-vdW-DF2": 1.87, "optB88-vdW": 1.94}, {"member": "methylated amorphous SiO₂ (a model of SiOCH), with 2.8 Si–CH₃ and 1.4 OH per nm²", "note": "C₅H₉O₂* + H₂ → tBuCOOH + H*.", "r²SCAN+rVV10": 1.74, "rev-vdW-DF2": 1.72, "optB88-vdW": 1.83, "HSE06-D3(BJ)": 1.76, "ωB97M-V": 1.96}]}, {"quantity": "the fastest reaction's effective free-energy barrier G at 250 °C and 10 Pa, in eV, such that its rate for a site is (kT/h) exp(−G/kT)", "methods_and_checks": ["Each member is the first loss from one small, full layer, of a molecule from its better-held half (or of the nearest pairs, for a disulfide). A molecule's going back as it came is left out of the losses by heat. Which sorts were searched depends on what lies near those molecules, such as a proton of the face's, so a difference between members may be their packings' doing. A lower path, or another reaction altogether, may exist. Plane-wave PAW DFT on slabs in the DFT code. Learned potentials proposed the structures, r²SCAN+rVV10 converged them, and any other method is a single point on those. Energies have no zero-point terms. The fastest of the searched reactions is taken for each member, by transition-state theory at 250 °C and 10 Pa, so its sort can change along the series. No rate can exceed the gas's collisions with a site. A star marks what is bound to the surface, and an amorphous face is one small patch, whose sites may not be typical. A product can fall back until its by-product leaves, or until a further step uses it up, which is assumed to take a second. An H atom that splits off an arriving molecule on a metal is assumed not to return. This method's transition states missed our check against measurements: r²SCAN+rVV10 put 18 of 19, mostly of small molecules on silicon and metals, lower against the gas than experiments do, and was off by 0.38 eV on average (76% of their mean size, or 3.7 decades in a rate at 250 °C), and rev-vdW-DF2 by 0.30 eV (59%). A second check judged r²SCAN+rVV10's mean errors by pass marks that we fixed beforehand. Its measurements are mostly of small molecules, and its desorptions mostly of weakly bound ones, near 200 K. The 55 free-energy barriers to desorption from metals were 22% off, mostly too high, which passes, but is no better than guessing one value for all (rev-vdW-DF2 was 30% off, mostly too low, and misses). Without Au and Ag r²SCAN+rVV10's error is 32%, which would miss. The 31 on bare oxides and graphite were 18% off, which passes (rev-vdW-DF2 was 29% off, and misses). The 20 prefactors of desorption were 1.5 decades off, mostly too high, which only just passes, but is no better than guessing one value for all. The 16 free-energy barriers to a first reaction on metals were 26% off, mostly too low, which misses (rev-vdW-DF2 was 26% off, mostly too low, and misses). The 14 free-energy barriers to a layer's decomposition on metals were 51% off, mostly too high, which misses, and is no better than guessing one value for all (rev-vdW-DF2 was 50% off, and misses). The worst was four times too high, in a perfect layer that left its fragments no free site, and 3 more layers gave no value. The 10 chances that a precursor reacts at a collision were 4.2 decades off, too high in 8, which misses, and is no better than guessing one value for all (rev-vdW-DF2 was 4.0 decades off, too high in 8, and misses). About half of those references are our estimates from the dose that saturates a face, whereas the calculation is for its best site. The 12 chances that H₂ or CH₄ reacts at a collision with a metal were 1.6 decades off, too high in 12, which passes (rev-vdW-DF2 was 1.0 decades off, too high in 10, and passes). The 43 full layers' densities were 27% off, which misses. On metals the outcome was right for 42 of 43 molecules that react on heating, and 18 of 27 that leave whole, which misses. Another 5 of its slowest cases hadn't ended. No rate was checked for a precursor of Mo, Ru or Hf, on a native oxide, or for any precursor on a layer. These are calculated steps on ideal slabs, and no forecast of whether or where a film grows, even where the methods agree. A rule that we built on such steps called 22 of 50 published cases of selective deposition rightly (44%), where always saying “no selectivity” gets 25."], "members": [{"member": "amorphous Al₂O₃ with 7.2 OH per nm²", "note": "C₅H₉O₂* + H₂ → tBuCOOH + H*. A stretch of its way has no located saddle, and a higher one may lie there. In r²SCAN+rVV10 that rate is 10^-13.2 s⁻¹. The layer is crowded, in that its weakest molecule gains 0.8 eV less than a lone one in r²SCAN+rVV10. Any one molecule's loss can relieve that, so a fast loss may only thin the layer.", "rev-vdW-DF2": 2.6, "optB88-vdW": 2.96, "HSE06-D3(BJ)": 2.56, "ωB97M-V": 2.73}, {"member": "amorphous SiO₂ with 4.1 OH per nm²", "note": "C₅H₉O₂* + H₂ → tBuCOOH + H*. In r²SCAN+rVV10 that rate is 10^-13.8 s⁻¹. The layer is crowded, in that its weakest molecule gains 0.4 eV less than a lone one in r²SCAN+rVV10. Any one molecule's loss can relieve that, so a fast loss may only thin the layer.", "r²SCAN+rVV10": 2.78, "rev-vdW-DF2": 2.67, "optB88-vdW": 2.75, "HSE06-D3(BJ)": 2.76, "ωB97M-V": 2.94}, {"member": "amorphous Si₃N₄ with 4.3 NH₂ and 4.3 NH per nm²", "note": "C₅H₉O₂* + H₂ → tBuCOOH + H*. In r²SCAN+rVV10 that rate is 10^-16.2 s⁻¹. The layer is crowded, in that its weakest molecule gains 0.5 eV less than a lone one in r²SCAN+rVV10. Any one molecule's loss can relieve that, so a fast loss may only thin the layer.", "r²SCAN+rVV10": 3.04, "rev-vdW-DF2": 3.02, "optB88-vdW": 3.07, "HSE06-D3(BJ)": 3.06, "ωB97M-V": 3.22}, {"member": "bare Cu(111)", "note": "C₅H₉O₂* + H₂ → tBuCOOH + H*. In r²SCAN+rVV10 that rate is 10^-2.1 s⁻¹. Its cell is the wider one. ", "r²SCAN+rVV10": 1.57, "rev-vdW-DF2": 1.65, "optB88-vdW": 1.72}, {"member": "bare Ru(0001)", "note": "C₅H₉O₂* + H₂ → tBuCOOH + H*. In r²SCAN+rVV10 its products lie 0.80 eV above that top, which can matter more to its rate. In r²SCAN+rVV10 that rate is 10^-0.1 s⁻¹. Its cell is the wider one. The bound molecule has a bond far longer than in the gas (H–H, by 20%), so it's only loosely called whole. The layer is crowded, in that its weakest molecule gains 0.6 eV less than a lone one in r²SCAN+rVV10. Any one molecule's loss can relieve that, so a fast loss may only thin the layer. ", "r²SCAN+rVV10": 1.36, "rev-vdW-DF2": 1.23, "optB88-vdW": 1.42}, {"member": "bare TiN(100)", "note": "C₅H₉O₂* + H₂ → tBuCOOH + H*. A stretch of its way has no located saddle, and a higher one may lie there. In r²SCAN+rVV10 its products lie 0.55 eV above that top, which can matter more to its rate. In r²SCAN+rVV10 that rate is 10^-14.5 s⁻¹. Its cell is the wider one. The layer is crowded, in that its weakest molecule gains 1.5 eV less than a lone one in r²SCAN+rVV10. Any one molecule's loss can relieve that, so a fast loss may only thin the layer.", "r²SCAN+rVV10": 2.86, "rev-vdW-DF2": 2.89, "optB88-vdW": 2.93}, {"member": "methylated amorphous SiO₂ (a model of SiOCH), with 2.8 Si–CH₃ and 1.4 OH per nm²", "note": "C₅H₉O₂* + H₂ → tBuCOOH + H*. In r²SCAN+rVV10 that rate is 10^-14.6 s⁻¹.", "r²SCAN+rVV10": 2.86, "rev-vdW-DF2": 2.81, "optB88-vdW": 2.89, "HSE06-D3(BJ)": 2.85, "ωB97M-V": 3.05}]}]}